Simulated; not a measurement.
{"material": "amorphous Hf₅₇Al₄₃ oxynitride with 18% N", "nominal_atomic_percent": {"Al": 16.3, "Hf": 21.61, "N": 11.18, "O": 50.91}, "how_its_cells_were_made": "The learned potential PET-MAD-S 1.6 cooled 6 melts of about 100 atoms (starting temperature 4300 to 4500 K) at 94 to 99 K/ps, with its pressure corrected to DFT's, to 45% of their starting temperature, and then to 300 K in a few ps. VASP, in r²SCAN+rVV10 without spin, then relaxed each glass's atoms and volume at 0 K. Springs kept the hot anions from pairing. So fast a quench leaves more disorder than a real glass has, and the composition may really crystallise or unmix.", "cell": "Number 6 of 6. One cell's values scatter about the glass's.", "atoms_in_the_cell": {"Al": 15, "Hf": 22, "N": 11, "O": 50}, "structure": {"method": "A learned potential's quench, last relaxed in r²SCAN+rVV10 by our DFT code.", "cubic_cell_side_angstrom": 10.617, "positions_angstrom": {"Al": [[3.52, 7.08, 9.41], [3.23, 5.92, 3.53], [3.89, 0.74, 9.42], [7.07, 3.33, 10.13], [3.64, 3.69, 10.05], [6.86, 0.32, 9.06], [1.7, 9.94, 9.77], [2.28, 9.16, 7.3], [6.57, 9.89, 5.83], [7.92, 6.47, 2.69], [7.62, 2.04, 2.31], [3.45, 3.1, 7.2], [2.46, 0.76, 5.26], [9.12, 8.62, 4.6], [4.89, 8.92, 0.16]], "Hf": [[1.63, 4.81, 1.25], [0.19, 2.42, 0.04], [1.98, 5.68, 7.49], [5.22, 4.46, 2.06], [0.39, 6.45, 4.08], [5.42, 5.61, 5.64], [7.0, 2.02, 6.8], [10.16, 1.55, 4.86], [6.91, 6.59, 10.46], [5.1, 2.05, 4.14], [8.91, 9.04, 10.53], [10.48, 10.12, 2.36], [3.73, 8.94, 3.88], [8.22, 4.16, 4.55], [1.95, 3.59, 4.79], [8.42, 6.95, 7.07], [9.86, 5.8, 10.15], [6.67, 9.47, 2.5], [10.2, 0.56, 8.01], [10.12, 3.83, 7.27], [2.58, 1.31, 2.06], [1.8, 8.14, 1.31]], "N": [[2.23, 3.04, 0.46], [3.61, 2.18, 5.69], [0.03, 5.61, 8.19], [8.96, 1.94, 6.55], [1.47, 1.8, 3.97], [1.59, 4.87, 3.25], [10.36, 4.27, 0.66], [6.52, 5.92, 1.65], [8.6, 10.45, 9.13], [0.3, 9.26, 0.45], [3.03, 8.51, 10.42]], "O": [[9.28, 5.51, 3.39], [8.87, 2.39, 3.52], [3.77, 0.44, 3.79], [10.5, 3.69, 5.21], [3.6, 5.66, 1.73], [8.58, 10.12, 1.65], [3.86, 2.44, 8.78], [6.54, 0.96, 5.15], [0.72, 9.34, 8.16], [2.68, 9.56, 5.61], [5.34, 3.81, 0.06], [2.85, 7.5, 7.79], [0.97, 6.55, 0.41], [2.28, 7.43, 3.25], [3.06, 5.32, 9.47], [4.24, 4.47, 4.08], [6.41, 0.8, 2.61], [4.17, 2.53, 2.36], [6.78, 8.7, 0.51], [8.51, 7.43, 9.07], [6.76, 2.15, 8.84], [8.77, 6.98, 0.91], [7.88, 8.12, 3.39], [9.85, 7.28, 5.57], [9.92, 2.61, 8.82], [6.49, 6.65, 6.96], [6.3, 0.05, 7.4], [0.91, 0.9, 9.44], [8.01, 8.86, 6.05], [7.98, 2.44, 0.69], [10.46, 8.17, 3.2], [7.82, 4.89, 9.7], [0.86, 0.8, 6.33], [5.2, 7.35, 9.74], [6.34, 3.57, 5.72], [5.68, 9.24, 4.46], [4.72, 8.95, 2.0], [8.57, 4.93, 6.47], [4.28, 6.97, 4.61], [6.61, 3.33, 3.13], [3.98, 4.78, 6.95], [1.99, 9.85, 2.56], [6.97, 5.72, 4.29], [1.68, 3.6, 7.11], [1.71, 5.9, 5.57], [0.41, 1.27, 1.64], [3.06, 10.31, 8.34], [5.37, 10.53, 9.96], [9.59, 10.32, 4.28], [2.96, 0.44, 0.26]]}}, "density": {"method": "The volume that VASP's r²SCAN+rVV10 gave after the learned potential's quench.", "known_error": "It was 4% from the measured density (root mean square) in 45 oxide glasses and dense films.", "g_per_cm3": 7.33}, "thermal_conductivity": {"method": "Calculated by the harmonic theory of Allen and Feldman, in r²SCAN+rVV10 without spin, by our plane-wave PAW DFT code. That relaxed the cell's atoms again at its volume, to 0.003 eV/Å, and found its force constants by perturbation theory, at 500 eV and Γ. They were interpolated to 4×4×4 wavevectors, with the long-ranged forces of the Born charges. A mode's diffusivity sums its couplings to the others by the heat flux, and we gave that sum's delta function a Gaussian's standard deviation of 1.3 meV, which is four spacings of the lower half of the modes. The modes have Bose–Einstein statistics, and the structure is frozen at every temperature. Anharmonicity, the long free paths of sound waves, any electrons' heat and a film's interfaces are left out.", "known_error": "It usually reads low, and it failed its check on films. For about 55 bulk oxide glasses at room temperature, it gave a median 0.8 of the measured value, and 0.65 to 1.1 for eight in ten. About a quarter of those were measured as diffusivities, which we multiplied by our own heat capacities. For 19 oxide and nitride films the median was 0.8 too, but that range was 0.5 to 1.6, and it predicted the changes between one laboratory's films no better than assuming none. In–Zn and In–Ga–Zn oxides read 0.45 to 0.75, and no oxide of Hf or Zr could be checked. Other temperatures are nearly unchecked, and the cold values can be much lower still, as Si₃N₄'s was at 100 K.", "at_300_k_w_per_m_k": 0.751, "along_x_y_and_z_at_300_k_w_per_m_k": [0.723, 0.794, 0.738], "by_temperature_w_per_m_k": {"100 K": 0.325, "150 K": 0.473, "200 K": 0.593, "250 K": 0.684, "300 K": 0.751, "400 K": 0.839, "500 K": 0.89, "600 K": 0.921}}, "dielectric_response": {"method": "Perturbation theory in r²SCAN+rVV10 by our DFT code, on a shifted 2×2×2 mesh, with the ions' part from the harmonic modes at Γ. One soft mode can dominate that part in a cell.", "known_error": "These weren't themselves checked against measurements. In 356 oxide cells both constants were a median 2% above those of a method in VASP, whose static constant erred by about 25% against measured oxides. That one was 1.6 to 1.8 times too high for five of nine films with much La or Zr, and only 0.4 to 0.6 of the four highest measured constants, those of Nb₂O₅, SrTa₂O₆, LaLuO₃ and a bismuth borate.", "electronic_dielectric_constant": 4.16, "static_dielectric_constant": 14.4, "mean_born_charges_e": {"Al": 2.91, "Hf": 4.68, "N": -2.8, "O": -2.32}}, "run_times": ["r²SCAN+rVV10 relaxation, perturbation theory with a field and Allen–Feldman sums in our DFT code (98 atoms): 692 s on 16 vCPUs (AMD EPYC)."]}